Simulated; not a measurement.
{"formula": "La3AuSnS7", "space_group": "P6_3", "property": "Seebeck coefficient against doping and temperature", "of": {"carriers": "electrons"}, "method": {"name": "Boltzmann equation at a constant relaxation time, on HSE06's bands with spin–orbit coupling, as our own script fitted them to its levels and r²SCAN's", "program": "The DFT code and BoltzTraP2 26.3.1", "known_error": "In our only tests with gaps over 1 eV in r²SCAN, on three oxides and TiCoSb, whose gaps reach 2.2 eV, it fell short of all 14 measured coefficients, typically by a third."}, "notes": ["BoltzTraP2 interpolated the bands from 110 k-points that symmetry leaves distinct, and misses further points near the edges by about 6 meV.", "Each mass is that of one parabolic band with as many electrons and the same conductivity or Seebeck coefficient.", "The values without an axis are for grains of all orientations side by side.", "While one sign of carrier conducts, the coefficient depends on how the relaxation time changes with energy, and not on its length. The second set of values has scattering in proportion to the density of states, which in doped crystals missed measurements by more, nearly always falling short, and sometimes had the wrong sign.", "The highest power factor is sought among the dopings of 10¹⁷ to 10²¹ per cm³ that give the coefficient the carriers' own sign, and leave the Fermi level within 0.5 eV of the gap.", "Doping only moves the Fermi level in the static crystal's bands, which is crude at 10²¹ per cm³. Phonon drag and polarons are left out, and whether the crystal can be so doped or so heated isn't calculated.", "The remaining notes are on the crystal's structure and ground state.", "The gap in r²SCAN is typically 20 to 30% too narrow, by our tests."], "values": {"net_doping_per_cm3": [1e+18, 1e+19, 1e+20, 1e+21], "seebeck_coefficient_microvolt_per_K": {"300 K": [-536, -339, -160, -51], "600 K": [-638, -441, -249, -83], "900 K": [-693, -495, -299, -118]}, "seebeck_coefficient_with_scattering_by_density_of_states_microvolt_per_K": {"300 K": [-473, -277, -96, 2], "600 K": [-562, -364, -172, -19], "900 K": [-621, -423, -228, -57]}, "seebeck_coefficient_by_axis_microvolt_per_K": {"a": {"300 K": [-524, -327, -146, -30], "600 K": [-616, -418, -225, -53], "900 K": [-666, -467, -271, -85]}, "c": {"300 K": [-559, -362, -183, -70], "600 K": [-670, -472, -279, -109], "900 K": [-722, -524, -327, -142]}}, "conductivity_over_relaxation_time_1e18_per_ohm_m_s": {"300 K": [0.033, 0.33, 3.2, 21], "600 K": [0.026, 0.25, 2.4, 16], "900 K": [0.019, 0.19, 1.8, 13]}, "conductivity_over_relaxation_time_by_axis_1e18_per_ohm_m_s": {"a": {"300 K": [0.033, 0.33, 3.0, 15], "600 K": [0.022, 0.22, 2.0, 11], "900 K": [0.014, 0.14, 1.4, 8.4]}, "c": {"300 K": [0.033, 0.33, 3.5, 33], "600 K": [0.032, 0.32, 3.2, 27], "900 K": [0.027, 0.27, 2.7, 22]}}, "fermi_level_above_the_conduction_band_bottom_eV": {"300 K": [-0.1, -0.03, 0.04, 0.18], "600 K": [-0.26, -0.14, -0.01, 0.16], "900 K": [-0.45, -0.27, -0.09, 0.12]}, "conductivity_mass_in_electron_masses": {"300 K": [0.85, 0.85, 0.89, 1.3], "600 K": [1.1, 1.1, 1.2, 1.7], "900 K": [1.5, 1.5, 1.6, 2.2]}, "seebeck_mass_in_electron_masses": {"300 K": [1.4, 1.4, 1.4, 1.7], "600 K": [1.5, 1.5, 1.6, 1.5], "900 K": [1.6, 1.6, 1.6, 1.5]}, "highest_power_factor_over_relaxation_time_1e10_W_per_m_K2_s": {"300 K": 8.6, "600 K": 18, "900 K": 22}, "doping_at_that_power_factor_per_cm3": {"300 K": 3e+20, "600 K": 3e+20, "900 K": 4e+20}, "seebeck_coefficient_at_that_power_factor_microvolt_per_K": {"300 K": -105, "600 K": -168, "900 K": -181}, "gap_of_these_bands_eV": 2.74}, "structure": {"cell": {"a": 10.453, "c": 6.091}, "sites": [["La", "6c", 0.1312, 0.3579, 0], ["Au", "2a", 0, 0, 0.0366], ["Sn", "2b", "1/3", "2/3", 0.4216], ["S", "2b", "1/3", "2/3", 0.8089], ["S", "6c", 0.0947, 0.5776, 0.2548], ["S", "6c", 0.0996, 0.2656, 0.523]], "relaxed_in": "r²SCAN", "starting_structure": "a guess, made by putting other elements into another crystal's structure, and relaxing or resizing it with learned potentials"}, "ground_state": {"method": "r²SCAN", "program": "dft", "energy_above_hull_meV_per_atom": 0, "magnetic_order": "none"}, "notes_on_the_results": {"notes": ["The bands are r²SCAN's, corrected by a fit to HSE06's own levels at 46 k-points. Near the edges the fit misses a point that is left out of it by about 10 meV, on average.", "The bands have a gap of 2.74 eV, against a gap of 2.19 eV in r²SCAN with spin–orbit coupling. HSE06 places f bands only roughly, so these results would be unreliable if the narrow f bands of La lay near a band edge, which this calculation doesn't tell.", "Within 0.3 eV of their bottom, the conduction bands have minima at K (2 valleys), at a point near k = (0, 0, 0.32) (2 valleys, 0.10 eV higher), at Γ (one valley, 0.27 eV higher) and at L (one valley, in one spin–orbit branch, 0.28 eV higher). Here k is in the reciprocal axes of the conventional cell. Near the valence band's top the fit misses one of HSE06's own levels by 59 meV. Valleys with a barrier of under 15 meV between them count as one. Where the coupling parts the spins, a valley that is named for a point may lie beside it."]}, "run_times": {"this_property": ["r²SCAN+SOC single point with band energies, 6 runs (24 atoms, 36 k-points): from 53 s (bands at 4 k-points) to 3.4 min (bands at 43 k-points) on 16 vCPUs (Intel Xeon), summing to 12 min.", "Gaussian-process model of a hybrid's correction to the bands, 4 runs: 1 to 3 s each on 4 vCPUs (AMD EPYC), summing to 7 s.", "HSE06+SOC single point with band energies, 7 runs (24 atoms, 12 k-points, bands at 6 k-points, light settings): 5.4 to 15 min each on 32 vCPUs, summing to 76 min.", "BoltzTraP2, band interpolation and Boltzmann transport (24 atoms, 48 bands, 110 irreducible k-points): 7 s on 4 vCPUs (AMD EPYC).", "BoltzTraP2, band interpolation and search for valleys (24 atoms, 48 bands, 110 irreducible k-points): 3 s on 4 vCPUs (AMD EPYC).", "Together these used 44 vCPU-hours."]}}